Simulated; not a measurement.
{"formula": "RuSi", "space_group": "P2_13", "property": "a dopant's or impurity's charge states, levels and formation energy", "of": {"defect": "interstitial Mo"}, "series": ["Guests between the atoms in RuSi (P2_13)", "Mo between the atoms in different crystals"], "results": {"r²SCAN": {"method": {"name": "r²SCAN supercell at one k-point, searched from several starting structures in PBEsol, with more supplied afterwards, corrected for its size, and set against HSE06's band edges, with the energies of the states that are stable or nearly so from a larger supercell of 160 atoms at four k-points", "program": "VASP 6.6.1 for the supercells and the alignment of the band edges, and our DFT code for the host's permittivities, gap in HSE06 and competing phases, with our own scripts for the search, the relaxations and the size correction", "known_error": "As it's run here, against 10 measured levels of interstitials (all in Si or Ge), this method was 0.08 eV off on average, or 7% of the gap (18% at worst), where guessing mid-gap is 27% off. Any that it didn't find in the gap (2) count as at its edge. That passed our mark. As it's run here, against 33 measured levels of 4d and 5d metals on a site (21 in Si or Ge), this method was 0.18 eV off on average, or 14% of the gap (35% at worst), and mostly too high, where guessing mid-gap is 26% off. Any that it didn't find in the gap (5) count as at its edge. That passed our mark. For impurities of all sorts it missed our pass mark in Ge, since it lacked over a fifth of the levels and it often mistook the change from one guest to another: 29 levels were 24% of the gap off on average, and mostly too high. The tests of the method as it's run here weren't blind: the calculation, and our rules for which values count, were refined after results on those cases had been seen, though nothing was fitted to them. Formation energies were checked only for 8 interstitial 3d metals in Si, and were 0.43 eV (16%) from measured ones on average, and mostly too low.", "formation_energies": "They are VASP's, all lowered by 0.13 eV, which is our DFT code's difference from it on single points at a charge of +3, each with its own elements. That is because VASP's PAW files here are lighter."}, "values": {"host_band_gap_in_HSE06_eV": 0.74, "stable_charges": [4, 3, 2], "further_charges_may_be_stable": true, "transition_levels": [{"charges": "+4/+3", "above_valence_band_eV": 0.26, "below_conduction_band_eV": 0.48}, {"charges": "+3/+2", "above_valence_band_eV": null, "below_conduction_band_eV": null}], "formation_energy_with_fermi_level_at_valence_band_top_eV": {"+4": 5.06, "+3": 5.32, "+2": null}, "formation_energy_with_fermi_level_in_mid_gap_eV": 6.43, "growth_for_these_energies": {"favours_the_defect": "most", "chemical_potentials_from_elements_at_0_K_eV": {"Mo": -0.06}, "in_equilibrium_with": ["solid Mo₃Si from the Materials Project", "solid MoRu₃Si₂ from Alexandria"]}, "unpaired_electrons": {"+4": 0, "+3": 1}}, "bader_charges": {"method": "Bader's partition of r²SCAN's density in our DFT code, on VASP's structures and spins, in units of e. They are usually much smaller than formal charges.", "by_the_cell's_charge": {"+4": {"guest": 0.95, "nearest_neighbours": [{"element": "Ru", "count": 7, "mean_charge": -0.68, "in_the_perfect_crystal": -0.77}, {"element": "Si", "count": 6, "mean_charge": 0.78, "in_the_perfect_crystal": 0.77}]}, "+3": {"guest": 0.93, "nearest_neighbours": [{"element": "Ru", "count": 7, "mean_charge": -0.69, "in_the_perfect_crystal": -0.77}, {"element": "Si", "count": 6, "mean_charge": 0.76, "in_the_perfect_crystal": 0.77}]}}}, "second_code": {"method": "Our DFT code repeated the stable states in r²SCAN as single points on VASP's structures and spins, with its own PAW files and its own energies of the elements. It then searched each for a lower electronic state, with the spin free and the atoms held. The structures, the band edges, any change in a larger supercell and any hydrogen-like estimate are taken from the first calculation, so those aren't checked.", "levels_above_valence_band": {"(+4/+3)": {"VASP_eV": 0.26, "difference_as_percent_of_the_gap": 3.1}}, "formation_energy_from_the_elements_in_mid_gap": {"VASP_eV": 6.5, "dft_eV": 6.38, "difference_as_percent": -2.0}, "search_by_charge": {"+4": "It found no state more than 0.05 eV lower.", "+3": "It found no state more than 0.05 eV lower."}}}, "HSE06": {"method": {"name": "HSE06 supercell at one k-point, with the atoms relaxed from where r²SCAN left them after a search in PBEsol, and from the structures that were supplied afterwards, and corrected for its size, with r²SCAN's changes of energy in a larger supercell of 160 atoms at four k-points", "program": "Our DFT code, after the semilocal runs in VASP 6.6.1, with our own scripts for the search, the relaxations and the size correction", "known_error": "As it's run here, against 9 measured levels of interstitials (all in Si or Ge), this method was 0.13 eV off on average, or 12% of the gap (28% at worst), where guessing mid-gap is 26% off. Any that it didn't find in the gap (2) count as at its edge. That missed our pass mark, since it lacked over a fifth of the levels. It gave no value for 1 more. As it's run here, against 33 measured levels of 4d and 5d metals on a site (21 in Si or Ge), this method was 0.12 eV off on average, or 10% of the gap (32% at worst), and mostly too high, where guessing mid-gap is 26% off. Any that it didn't find in the gap (6) count as at its edge. That passed our mark. For impurities of all sorts it missed our pass mark in Ge, since it lacked over a fifth of the levels and it often mistook the change from one guest to another: 30 levels were 24% of the gap off on average, and mostly too high. The tests of the method as it's run here weren't blind: the calculation, and our rules for which values count, were refined after results on those cases had been seen, though nothing was fitted to them."}, "values": {"host_band_gap_eV": 0.74, "stable_charges": [4, 3, 2, 1, 0], "further_charges_may_be_stable": true, "transition_levels": [{"charges": "+4/+3", "above_valence_band_eV": 0.25, "below_conduction_band_eV": 0.49}, {"charges": "+3/+2", "above_valence_band_eV": 0.31, "doubt": "One of its states may have a widely spread carrier, so it is less sure"}, {"charges": "+2/+1", "rests_on": "a hydrogen-like model with r²SCAN's band mass", "above_valence_band_eV": 0.7, "below_conduction_band_eV": 0.04, "kind": "shallow donor"}, {"charges": "+1/0", "rests_on": "a hydrogen-like model with r²SCAN's band mass", "above_valence_band_eV": 0.73, "below_conduction_band_eV": 0.01, "kind": "shallow donor"}]}}, "DD-RSH-CAM": {"method": {"name": "DD-RSH-CAM supercell at one k-point, with the atoms relaxed from where r²SCAN left them after a search in PBEsol, and from the structures that were supplied afterwards, and corrected for its size, with r²SCAN's changes of energy in a larger supercell of 160 atoms at four k-points", "program": "Our DFT code, after the semilocal runs in VASP 6.6.1, with our own scripts for the search, the relaxations and the size correction", "known_error": "As it's run here, against 9 measured levels of interstitials (all in Si or Ge), this method was 0.23 eV off on average, or 20% of the gap (54% at worst), and mostly too high, where guessing mid-gap is 26% off. Any that it didn't find in the gap (2) count as at its edge. That missed our pass mark, since it lacked over a fifth of the levels. It gave no value for 1 more. As it's run here, against 31 measured levels of 4d and 5d metals on a site (21 in Si or Ge), this method was 0.17 eV off on average, or 13% of the gap (32% at worst), and mostly too high, where guessing mid-gap is 25% off. Any that it didn't find in the gap (6) count as at its edge. That passed our mark. It gave no value for 2 more. For impurities of all sorts it missed our pass mark in Ge, since it lacked over a fifth of the levels and it often mistook the change from one guest to another: 30 levels were 23% of the gap off on average, and mostly too high. The tests of the method as it's run here weren't blind: the calculation, and our rules for which values count, were refined after results on those cases had been seen, though nothing was fitted to them."}, "values": {"host_band_gap_eV": 0.47, "stable_charges": [4, 3, 2, 1, 0], "further_charges_may_be_stable": true, "transition_levels": [{"charges": "+4/+3", "above_valence_band_eV": 0.07, "below_conduction_band_eV": 0.39}, {"charges": "+3/+2", "above_valence_band_eV": 0.36, "below_conduction_band_eV": 0.11, "doubt": "One of its states may have a widely spread carrier, so it is less sure"}, {"charges": "+2/+1", "rests_on": "a hydrogen-like model with r²SCAN's band mass", "above_valence_band_eV": 0.42, "below_conduction_band_eV": 0.04, "kind": "shallow donor"}, {"charges": "+1/0", "rests_on": "a hydrogen-like model with r²SCAN's band mass", "above_valence_band_eV": 0.46, "below_conduction_band_eV": 0.01, "kind": "shallow donor"}]}}}, "formation_energy_from_the_elements_in_mid_gap": {"about": "The guest comes from its element at 0 K, and any atom that it replaces returns to its own, so no compound limits their chemical potentials. The Fermi level is in the middle of HSE06's gap, and each method has its own lowest charge there. The elements have r²SCAN's structures and magnetic orders in each method, but for weak moments and moves worth under 0.05 eV, and any change that r²SCAN found in a larger supercell is added in each. Unless it's noted otherwise, the r²SCAN and rev-vdW-DF2 values are VASP's, shifted by our DFT code's difference from it on single points in r²SCAN. The HSE06 value comes from the same code and supercells as its levels, with no dispersion forces. The rev-vdW-DF2 value comes from single points in VASP on r²SCAN's structures and spins, at each charge within 0.5 eV of the lowest in r²SCAN. HSE06's and rev-vdW-DF2's formation energies haven't been checked against measurements. The charge in mid-gap is +3 in r²SCAN, +2 in HSE06, +3 in rev-vdW-DF2. HSE06's value rests on elemental Mo, and a hybrid is poorly suited to a metal with partly filled d bands.", "r²SCAN": {"program": "VASP, shifted towards our DFT code", "charge": 3, "energy_eV": 6.38}, "HSE06": {"program": "our DFT code", "charge": 2, "energy_eV": 7.34, "by_charge_with_fermi_level_at_valence_band_top_eV": {"+4": 6.04, "+3": 6.29, "+2": 6.6}}, "rev-vdW-DF2": {"program": "VASP, shifted towards our DFT code", "charge": 3, "energy_eV": 6.44}, "agreement": {"on_the_sign": "they agree", "spread_eV": 0.96, "spread_as_percent_of_the_mean_size": 14}}, "explaining_quantities": {"about": "These are for the first supercell, and the charges that came out stable, except those whose energy is only an estimate. Each functional relaxes from the last one's structure, and stops once it's predicted to gain under 8 meV more (16 in r²SCAN, after its first step), so distances may be a few hundredths of an Å off its own minimum, or still the last one's. One k-point can split bonds that should be equal, by as much as 6% for a soft centre in a narrow gap, and so a splitting of that size doesn't show a real distortion. A guest's move off its site may be false too. Orbitals are Kohn–Sham ones at the supercell's one k-point, which misses the band edges, and count from that functional's own valence-band top with no correction for the cell's charge, so they aren't transition levels. The nearest atoms needn't all be bonded.", "host_band_edges_on_r²SCAN's_structure_with_the_mean_potentials_aligned": {"r²SCAN": {"valence_band_top_eV": 0.0}, "HSE06": {"valence_band_top_eV": -0.31}}, "host_static_permittivity_in_r²SCAN_principal_values": [49.6, 49.6, 49.6], "r²SCAN": {"moments_and_shares": "within VASP's atomic spheres", "by_charge": {"+4": {"nearest_atoms_Å": {"Ru": [2.52, 2.56, 2.58, 2.58, 2.58, 2.59, 2.6], "Si": [2.74, 2.78, 2.89, 2.95, 2.98]}, "largest_move_of_a_host_atom_Å": 2.96, "the_cell's_moment_μB": 0, "highest_filled_orbital": {"eV": -0.07, "percent_on_the_guest": 3}, "lowest_empty_orbital": {"eV": 0.17, "percent_on_the_guest": 2}}, "+3": {"nearest_atoms_Å": {"Ru": [2.52, 2.56, 2.58, 2.58, 2.58, 2.59, 2.6], "Si": [2.73, 2.78, 2.89, 2.95, 2.97]}, "largest_move_of_a_host_atom_Å": 2.96, "the_cell's_moment_μB": 1, "moment_on_the_guest_μB": 0.02, "highest_filled_orbital": {"eV": 0.09, "percent_on_the_guest": 2}, "lowest_empty_orbital": {"eV": 0.16, "percent_on_the_guest": 4}}}}, "HSE06": {"moments_and_shares": "Hirshfeld's and Voronoi's, in our DFT code", "by_charge": {"+4": {"nearest_atoms_Å": {"Ru": [2.5, 2.55, 2.57, 2.58, 2.58, 2.62, 2.62], "Si": [2.74, 2.76, 2.89, 2.96, 2.99]}, "largest_move_of_a_host_atom_Å": 2.94, "the_cell's_moment_μB": 0, "highest_filled_orbital": {"eV": -0.15, "percent_on_the_guest": 3}, "lowest_empty_orbital": {"eV": 0.64, "percent_on_the_guest": 5}}, "+3": {"nearest_atoms_Å": {"Ru": [2.51, 2.56, 2.57, 2.58, 2.58, 2.59, 2.63], "Si": [2.73, 2.76, 2.9, 2.95, 2.97]}, "largest_move_of_a_host_atom_Å": 2.94, "the_cell's_moment_μB": 1, "moment_on_the_guest_μB": 0.04, "highest_filled_orbital": {"eV": 0.07, "percent_on_the_guest": 3}, "lowest_empty_orbital": {"eV": 0.63, "percent_on_the_guest": 4}}, "+2": {"nearest_atoms_Å": {"Si": [2.27, 2.64, 2.65, 2.74, 2.83], "Ru": [2.32, 2.41, 2.59, 2.73, 2.83]}, "largest_move_of_a_host_atom_Å": 1.65, "the_cell's_moment_μB": 0, "highest_filled_orbital": {"eV": 0.01, "percent_on_the_guest": 2}, "lowest_empty_orbital": {"eV": 0.61, "percent_on_the_guest": 4}}}}, "DD-RSH-CAM": {"moments_and_shares": "Hirshfeld's and Voronoi's, in our DFT code", "by_charge": {"+4": {"nearest_atoms_Å": {"Ru": [2.5, 2.55, 2.57, 2.57, 2.57, 2.6, 2.61], "Si": [2.74, 2.76, 2.89, 2.95, 2.98]}, "largest_move_of_a_host_atom_Å": 2.94, "the_cell's_moment_μB": 0, "highest_filled_orbital": {"eV": -0.13, "percent_on_the_guest": 3}, "lowest_empty_orbital": {"eV": 0.36, "percent_on_the_guest": 4}}, "+3": {"nearest_atoms_Å": {"Ru": [2.51, 2.56, 2.56, 2.58, 2.58, 2.58, 2.61], "Si": [2.73, 2.76, 2.89, 2.95, 2.97]}, "largest_move_of_a_host_atom_Å": 2.94, "the_cell's_moment_μB": 1, "moment_on_the_guest_μB": 0.04, "highest_filled_orbital": {"eV": 0.08, "percent_on_the_guest": 3}, "lowest_empty_orbital": {"eV": 0.34, "percent_on_the_guest": 3}}, "+2": {"nearest_atoms_Å": {"Si": [2.26, 2.65, 2.67, 2.75, 2.82], "Ru": [2.36, 2.42, 2.55, 2.72]}, "largest_move_of_a_host_atom_Å": 1.71, "the_cell's_moment_μB": 0, "highest_filled_orbital": {"eV": 0.08, "percent_on_the_guest": 3}, "lowest_empty_orbital": {"eV": 0.34, "percent_on_the_guest": 4}}}}}, "structure": {"host": {"relaxed_in": "r²SCAN", "relaxed_by": "our DFT code", "cell": {"a": 4.705}, "sites": [["Ru", "4a", 0.1206, 0.1206, 0.1206], ["Si", "4a", 0.4124, 0.4124, 0.4124]], "starting_structure": "a calculated one from the Materials Project"}, "defect_in_r²SCAN": {"supercell_vectors_Å": [[0.0, -4.705, -9.41], [-9.41, 0.0, 4.705], [-4.705, 9.41, 0.0]], "the_16_nearest_atoms_from_the_guest_by_charge_Å": {"+4": [["Ru", -1.16, 1.59, 1.57], ["Ru", 1.11, 0.09, -2.3], ["Ru", -2.25, -1.25, -0.06], ["Ru", 0.09, -2.34, -1.08], ["Ru", 2.37, -1.03, 0.02], ["Ru", 1.11, 0.07, 2.34], ["Ru", -0.05, 2.39, -1.01], ["Si", -1.35, -0.86, 2.22], ["Si", -2.58, 1.03, -0.04], ["Si", -1.3, -0.86, -2.44], ["Si", 0.99, -2.4, 1.4], ["Si", 1.07, 2.34, 1.5], ["Si", 2.47, 1.46, -0.9], ["Ru", -1.19, -3.42, 1.28], ["Si", -2.44, 2.41, -1.79], ["Ru", 3.48, 1.3, 1.27]], "+3": [["Ru", -1.16, 1.6, 1.57], ["Ru", 1.12, 0.09, -2.3], ["Ru", 0.09, -2.34, -1.09], ["Ru", 1.11, 0.06, 2.33], ["Ru", -2.26, -1.25, -0.06], ["Ru", 2.38, -1.03, 0.01], ["Ru", -0.06, 2.39, -1.02], ["Si", -1.35, -0.87, 2.21], ["Si", -2.58, 1.03, -0.05], ["Si", -1.3, -0.85, -2.44], ["Si", 0.98, -2.4, 1.39], ["Si", 1.07, 2.34, 1.49], ["Si", 2.47, 1.46, -0.9], ["Ru", -1.2, -3.42, 1.27], ["Si", -2.44, 2.41, -1.8], ["Ru", 3.48, 1.3, 1.27]]}}}, "notes": {"on all the methods": ["Charges from +4 to +2 were calculated, in a supercell of 72 atoms whose images lie 10.5 Å apart. There, at one mean-value k-point, away from Γ, VASP relaxed 58 defect structures with PBEsol, and then, with r²SCAN, the best at each charge that the defect held. A relaxation stops, often at its first step in the second functional, once it is predicted to gain under 4 meV more in the first or 8 meV in the second (16 after its first step), and that gain is counted. One that runs out of steps may have up to 50 meV left. The size correction (after Kumagai and Oba) uses a static permittivity of 50. Across a direct gap of only 0.43 eV that permittivity may be too large, and so the correction too small. Of the structures in PBEsol, 36 began from random places, at charges of +4, +3 and +2, and 17 of these came to no usable end. Where PBEsol left other forms near the best there, the lowest few were relaxed in r²SCAN too. Last, three in PBEsol began from the best structure of a nearby charge. That stage, with its finds carried to nearby charges, lowered the first supercell's own state by 0.64 eV at +3 and 0.59 eV at +2. After all that, two more structures were supplied, since other runs of ours suggested a lower state or a further stable charge. At +4 and +3 there were two that we had reached by relaxations, at this charge or others, from a starting structure with the guest in a host atom's place and that atom beside it. Each was relaxed in r²SCAN in the first supercell and, if it was sound there, in the larger one, which decides. That lowered r²SCAN's own state by 1.28 eV at +4 and 0.54 eV at +3. Each form that we had reached so was also tried in PBEsol at any nearby charge where it seemed promising, and only the best were supplied.", "But for what was supplied, only its likeliest places and some random ones were calculated, so a lower one may have been missed.", "A guest that takes a host atom's site, and leaves that atom between the others, can count as this defect too, but the search often misses such forms. The values aren't compared with those of the two as separate defects, which may cost less.", "At a charge of +4 and +3 it has in effect taken one Si's site in the first supercell, so the atom without a site is the host's.", "Only the nearest neighbours are listed, so longer bonds may be left out.", "Every value leaves out spin–orbit coupling, which in r²SCAN narrows the host's gap by 0.07 eV (25%).", "The host was relaxed with its symmetry kept. On a coarser k-mesh that both codes took, VASP's gap with the supercell's PAW files differs from our DFT code's in HSE06 by −0.002 eV (−0.3%), and in DD-RSH-CAM by −0.002 eV (−0.4%).", "DD-RSH-CAM's share of exact exchange comes from the electronic permittivity in r²SCAN, and wasn't made self-consistent. Fitted to the screening in the random-phase approximation on r²SCAN's bands, its inverse range is 1.54 Å⁻¹.", "The search can still miss a lower structure. In 91 settled defects of a random sample, twelve further random starting structures at each charge that they held lowered the least energy at some Fermi level by over 0.1 eV in 11, in r²SCAN's first supercell. The median of those falls was 0.4 eV (17% of the gap), and the largest 1.9 eV. Counting unstable charges too, 27 of 424 states fell by over 0.1 eV. This record's values include no such further random structures.", "To scale any error here, 0.1 eV is 13% of this crystal's gap in HSE06. The tests and other runs of ours that the methods' notes cite mostly used earlier builds of the programs."], "on r²SCAN": ["Aligned by the mean electrostatic potential, HSE06's valence-band top lies 0.31 eV below r²SCAN's, and its conduction-band bottom 0.14 eV above r²SCAN's, whose gap is 0.29 eV with the supercell's settings. Unless it is said below, a deep level stays put while those edges move, so its depth changes by that edge's shift.", "With r²SCAN, VASP also relaxed the states that are stable or nearly so in a larger supercell, of 160 atoms whose images lie 14.1 Å apart, and corrected them likewise. That changed their energies by +0.04 eV at +4, 0.00 eV at +3 and −0.01 eV at +2. In that cell they and the perfect crystal were last relaxed with four k-points in place of one, which by itself changed their energies by up to 0.02 eV. The results include those changes, while the structures and the relaxation that follows a capture are the first cell's. Any other charge takes the change of the nearest one that was repeated. Counting from the valence-band top, the first cell alone gave (+4/+3) at 0.30 eV; (+3/+2) not settled; (+2/+1) not settled; (+1/0) not settled.", "The level (+3/+2) isn't given: a further electron may well be held like the one before it, but this method can't show how deeply. It isn't known whether the defect can turn negative.", "At a charge of +4, it has 7 Ru at 2.52 to 2.60 Å and 6 Si at 2.74 to 3.01 Å, and one Si atom has moved 3.0 Å away from it. At a charge of +3, with one unpaired electron, it has 7 Ru at 2.52 to 2.60 Å and 6 Si at 2.73 to 3.00 Å, and one Si atom has moved 3.0 Å away from it.", "At a charge of +2 it or the atoms near it can rearrange, but the best such structure that was found misses being stable by 0.14 eV where it comes nearest: it has 4 Si at 2.26 to 2.73 Å and 4 Ru at 2.37 to 2.72 Å, and one Si atom has moved 1.7 Å away from it.", "From its element at 0 K, whatever else that would form, it costs 0.06 eV less.", "At a charge of +4 the defect can capture an electron from the conduction-band bottom, which frees 0.48 eV. Its luminescence isn't settled, since with the atoms held the charge of +3 didn't stay on the defect, so these numbers are only for information. The atoms then move, by 0.6 amu^½ Å in mass-weighted distance, and give 0.01 eV to phonons, so the emission peaks at 0.47 eV. They relax too little within the cell for the phonons' energy to be told from noise, but by a classical estimate the band is 0.05 eV wide at half its height at 300 K. As it came, that energy is 23 meV, for a Huang–Rhys factor of 0.4, which is only for information. The two states' parabolas cross 5.4 eV up, which is the classical barrier to capture without light. Any error in HSE06's gap passes into these energies.", "Where Mo has a partly filled d or f shell, its levels are less sure, since r²SCAN misplaces such a shell. That near the valence-band top, and at so high a charge, (+4/+3) may not lie in the gap at all, given the error of the correction for the cell's size.", "These further numbers aren't settled. By r²SCAN's own states, at +4, +3 and +2, (+3/+2) lies 0.04 eV inside the conduction band.", "Whether a charge more negative than +2 is stable isn't known, since that turns on an energy that this method can't give.", "These numbers aren't settled, and are only for information. With the Fermi level at the valence-band top, the formation energy came out at 5.96 eV or less at a charge of +2, 6.66 eV or less at +1 and 7.39 eV or less at 0. A bound isn't a run's energy, but that of the next charge with a weakly bound carrier added.", "The level (+4/+3) lies inside r²SCAN's own valence band, and would leave the gap if it moved with that edge to HSE06's.", "The chemical potentials rest on energies at 0 K in r²SCAN, by our DFT code, of the elements, the host and any competing phases, each relaxed within its symmetry and searched for lower magnetic states in small cells. Those phases were picked from lists of known and predicted crystals by earlier calculations and learned potentials' estimates, so one may have been missed. Unmeasured cells that seem to be only the host with a little of the guest weren't counted.", "The potentials depend on a compound of which our lists have no measured structure. If it isn't really so stable, the defect would usually cost less."], "on HSE06": ["Our DFT code then relaxed the perfect cell and five of the defect's structures in HSE06, on the same lattice. The perfect cell's atoms moved by up to 0.02 Å, which gained 0.09 eV, and the defect's structures were given the same moves beforehand. The valence-band top and the gap of 0.74 eV are HSE06's by our DFT code for the crystal's own cell, whose atoms were relaxed likewise, but on a k-mesh and with its symmetry kept. That hardly changed the gap.", "A carrier that is widely spread in r²SCAN isn't shown to be localised in the hybrid. Such an electron's level is less sure, and for interstitial 3d metals in Si has come out too shallow.", "At each structure's end our DFT code searched for a lower electronic state, with the net spin free. The atoms were held in that search, so it can miss a state that is lower only once they have moved. For the states that count it found none more than 0.03 eV lower.", "Last, this hybrid relaxed the defect straight from each supplied structure. At +4 and +3 that gave the state that counts, whose gain on relaxing is from there.", "With r²SCAN, VASP also relaxed the states that are stable or nearly so in a larger supercell, of 160 atoms whose images lie 14.1 Å apart, and corrected them likewise. That changed their energies by +0.04 eV at +4, 0.00 eV at +3 and −0.01 eV at +2. In that cell they and the perfect crystal were last relaxed with four k-points in place of one, which by itself changed their energies by up to 0.02 eV. HSE06 wasn't run in that cell, and its energies at those charges are given the same changes. Any other charge takes the change of the nearest one that was repeated.", "As the Fermi level rises through the gap, the defect's charge goes from +4 to +3, then +2, then +1, then 0. (+4/+3) lies 0.25 eV above the valence-band top and 0.49 eV below the conduction-band bottom. (+3/+2) lies 0.31 eV above the valence-band top and 0.43 eV below the conduction-band bottom. (+2/+1) is shallow: no supercell had that charge, and a hydrogen-like model with a calculated band mass of 2 free-electron masses binds it by roughly 0.045 eV. (+1/0) is shallow: no supercell had that charge, and a hydrogen-like model with a calculated band mass of 2 free-electron masses binds it by roughly 0.011 eV. No negative state was found to be stable in the gap.", "Counting from the valence-band top, the study from r²SCAN's energies, in the same gap, has (+4/+3) at 0.26 eV; (+3/+2) not settled; (+2/+1) not settled; (+1/0) not settled. Not all of that study's levels are settled.", "At a charge of +4, it has 7 Ru at 2.50 to 2.62 Å and 6 Si at 2.74 to 3.01 Å, and one Si atom has moved 2.9 Å away from it. At a charge of +3, with one unpaired electron and 55% of the atoms' spin on three Ru, it has 7 Ru at 2.51 to 2.63 Å and 6 Si at 2.73 to 3.01 Å, and one Si atom has moved 2.9 Å away from it. At a charge of +2, it has 4 Si at 2.27 to 2.74 Å and 4 Ru at 2.32 to 2.73 Å, and one Si atom has moved 1.7 Å away from it.", "The defect's own relaxation in HSE06 gained 0.04 eV at +4, 0.07 eV at +3 and 0.21 eV at +2.", "The following capture's numbers are only for information, and aren't settled, since a carrier has a wide orbital, which so small a cell confines. At a charge of +3 the defect can capture an electron from the conduction-band bottom, which frees 0.43 eV. Its luminescence isn't settled, since too much of its relaxation depends on how the final state lies in the supercell, so these numbers are only for information. The atoms then rearrange, by 18.4 amu^½ Å in mass-weighted distance, and give 0.10 eV to phonons, so the emission peaks at 0.34 eV. Of that relaxation, 0.02 eV is the correction for the cell's size, mostly for the ions' polarisation beyond it. The motion and its forces are only those within the cell. An atom moves by 1.5 Å or more, even to the nearest copy of the final structure. They relax too little within the cell for the phonons' energy to be told from noise, but by a classical estimate the band is 0.17 eV wide at half its height at 300 K. As it came, that energy is 21 meV, for a Huang–Rhys factor of 4.5, which is only for information. The two states' parabolas cross 0.29 eV up, which is the classical barrier to capture without light. Any error in HSE06's gap passes into these energies. The two charges' structures weren't found in matching places and orientations, and copies that are alike in the crystal can differ in energy in this supercell at its one k-point. So the final state was relaxed again from its copy nearest the initial structure, and ended 0.12 eV lower. The relaxation above is to the state as first found, and is unsure by at least that difference, which is 122% of it.", "Where Mo has a partly filled d or f shell, its levels are less sure, since its starting structures and spins come mostly from semilocal functionals, and a hybrid too can misplace such a shell. No run was made at a charge of +1 and 0, so a deeper state there isn't ruled out. No run was made at a negative charge, since the search stops where PBEsol shows no level of the defect's own for more electrons, so such a state isn't ruled out. That near the valence-band top, and at so high a charge, (+4/+3) may not lie in the gap at all, given the error of the correction for the cell's size.", "A shallow level's depth isn't the hybrid's own, since the model takes the mass and permittivity that the study in r²SCAN used. The charge +3 is stable by only 0.03 eV, which is within this method's error, so it may not be stable at all."], "on DD-RSH-CAM": ["Our DFT code then relaxed the perfect cell and five of the defect's structures in DD-RSH-CAM, on the same lattice. The perfect cell's atoms moved by up to 0.01 Å, which gained 0.03 eV, and the defect's structures were given the same moves beforehand. The valence-band top and the gap of 0.47 eV are DD-RSH-CAM's by our DFT code for the crystal's own cell, whose atoms were relaxed likewise, but on a k-mesh and with its symmetry kept. That hardly changed the gap. DD-RSH-CAM's share of exact exchange falls from 100% at short range to 3% at long range, which is the inverse of the crystal's electronic permittivity, and is half way between at 0.3 Å. Where a band edge is made of d levels whose shell isn't full, DD-RSH-CAM's gap can be far too wide: by 1 to 3 eV in the monoxides from MnO to NiO (Liu et al., 2020, J. Phys.: Condens. Matter 32, 015502). In our tests it is 0.7 eV too wide in TiO₂, whose shell is empty, and in LiCoO₂, whose cobalt has no moment, it is 6.5 eV where HSE06 gives 4.2.", "A carrier that is widely spread in r²SCAN isn't shown to be localised in the hybrid. Such an electron's level is less sure, and for interstitial 3d metals in Si has come out too shallow.", "At each structure's end our DFT code searched for a lower electronic state, with the net spin free. The atoms were held in that search, so it can miss a state that is lower only once they have moved. For the states that count it found none more than 0.03 eV lower.", "Last, this hybrid relaxed the defect straight from each supplied structure. At +4 and +3 that gave the state that counts, whose gain on relaxing is from there.", "With r²SCAN, VASP also relaxed the states that are stable or nearly so in a larger supercell, of 160 atoms whose images lie 14.1 Å apart, and corrected them likewise. That changed their energies by +0.04 eV at +4, 0.00 eV at +3 and −0.01 eV at +2. In that cell they and the perfect crystal were last relaxed with four k-points in place of one, which by itself changed their energies by up to 0.02 eV. DD-RSH-CAM wasn't run in that cell, and its energies at those charges are given the same changes. Any other charge takes the change of the nearest one that was repeated.", "As the Fermi level rises through the gap, the defect's charge goes from +4 to +3, then +2, then +1, then 0. (+4/+3) lies 0.07 eV above the valence-band top and 0.39 eV below the conduction-band bottom. (+3/+2) lies 0.36 eV above the valence-band top and 0.11 eV below the conduction-band bottom. (+2/+1) is shallow: no supercell had that charge, and a hydrogen-like model with a calculated band mass of 2 free-electron masses binds it by roughly 0.045 eV. (+1/0) is shallow: no supercell had that charge, and a hydrogen-like model with a calculated band mass of 2 free-electron masses binds it by roughly 0.011 eV. No negative state was found to be stable in the gap.", "Counting from the valence-band top, the study from r²SCAN's energies, in HSE06's gap of 0.7 eV, has (+4/+3) at 0.26 eV; (+3/+2) not settled; (+2/+1) not settled; (+1/0) not settled. That puts (+4/+3) 0.48 eV below HSE06's conduction-band bottom. Not all of that study's levels are settled.", "At a charge of +4, it has 7 Ru at 2.50 to 2.61 Å and 6 Si at 2.74 to 3.01 Å, and one Si atom has moved 2.9 Å away from it. At a charge of +3, with one unpaired electron and 49% of the atoms' spin on six Ru, it has 7 Ru at 2.51 to 2.61 Å and 6 Si at 2.73 to 3.01 Å, and one Si atom has moved 2.9 Å away from it. At a charge of +2, it has 4 Si at 2.26 to 2.75 Å and 4 Ru at 2.36 to 2.72 Å, and one Si atom has moved 1.7 Å away from it.", "The defect's own relaxation in DD-RSH-CAM gained 0.03 eV at +4, 0.03 eV at +3 and 0.05 eV at +2.", "Where Mo has a partly filled d or f shell, its levels are less sure, since its starting structures and spins come mostly from semilocal functionals, and a hybrid too can misplace such a shell. No run was made at a charge of +1 and 0, so a deeper state there isn't ruled out. No run was made at a negative charge, since the search stops where PBEsol shows no level of the defect's own for more electrons, so such a state isn't ruled out. That near the valence-band top, and at so high a charge, (+4/+3) may not lie in the gap at all, given the error of the correction for the cell's size.", "A shallow level's depth isn't the hybrid's own, since the model takes the mass and permittivity that the study in r²SCAN used."]}, "run_times": ["HSE06 single point, with a search for lower states, in our DFT code (72 atoms): 328 s on 8 vCPUs (AMD EPYC).", "HSE06 relaxation, with a search for lower states, in our DFT code, 4 runs (72 to 73 atoms): 187 to 2,897 s each on 8 vCPUs (AMD EPYC, Intel Xeon).", "HSE06 band edges of the host in our DFT code (8 atoms): 9 s on 16 vCPUs (AMD EPYC).", "HSE06 relaxation of the host's own cell in our DFT code (8 atoms): 15 s on 8 vCPUs (AMD EPYC).", "HSE06 band edges of the host in our DFT code (8 atoms): 16 s on 8 vCPUs (Intel Xeon).", "DD-RSH-CAM single point, with a search for lower states, in our DFT code (72 atoms): 441 s on 8 vCPUs (AMD EPYC).", "DD-RSH-CAM relaxation, with a search for lower states, in our DFT code, 4 runs (72 to 73 atoms): 166 to 7,008 s each on 8 vCPUs (AMD EPYC, Intel Xeon).", "DD-RSH-CAM band edges of the host in our DFT code (8 atoms): 11 s on 16 vCPUs (AMD EPYC).", "DD-RSH-CAM relaxation of the host's own cell in our DFT code (8 atoms): 20 s on 8 vCPUs (AMD EPYC).", "DD-RSH-CAM band edges of the host in our DFT code (8 atoms): 23 s on 8 vCPUs (AMD EPYC).", "HSE06 relaxation, with a search for lower states, in our DFT code, 3 runs (73 atoms): 18 to 29 s each on one H100.", "HSE06 single point, with a search for lower states, in our DFT code (73 atoms): 11 s on one H100.", "DD-RSH-CAM relaxation, with a search for lower states, in our DFT code, 2 runs (73 atoms): 24 to 40 s each on one H100.", "HSE06 single point of a reference in our DFT code (1 atoms): 25 s on 8 vCPUs (AMD EPYC).", "r²SCAN single point, with a search for lower states, in our DFT code, 3 runs (72 to 73 atoms): 385 to 681 s each on 8 vCPUs (Intel Xeon).", "r²SCAN single point of a reference in our DFT code (1 atoms): 4 s on 8 vCPUs (AMD EPYC)."]}